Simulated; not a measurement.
{"formula": "Tl2CrV2Se6", "space_group": "C2/m", "property": "relaxed structure and formation energy", "method": {"name": "r²SCAN", "program": "our DFT code", "known_error": "On magnetic metals in our tests, it missed measured formation enthalpies by 0.08 eV per atom and volumes by 2% on average. Its competing phases and elements may have used any of our builds. Put on one zero, their energies agreed within 0.13 meV per atom in nine of ten, but about one magnetic run in fifty ended in another state."}, "notes": ["A learned potential took the relaxation's first steps, and DFT finished it. No distortion of lower symmetry was looked for, except any that an order of spins or orbitals brings, so the crystal may be unstable against one.", "The values with spin–orbit coupling rest on a further run, with no atom moved and the spins started along c. All the others leave it out. In our tests on six compounds, our DFT code and VASP differed by 0.01 eV per atom on average in the coupling's effect on the formation energy.", "The hull is built from a list of measured and predicted phases of these elements, in the same method. Most of those were relaxed by a learned potential and then loosely by DFT, which in a few left the potential's cell as it was.", "In our tests the cohesive energies of 22 transition metals missed by 0.4 eV per atom on average, and a compound carries its elements' errors in proportion.", "Without spin–orbit coupling, which lowers free atoms of Tl, Pb, Bi and Po, the cohesive energy is too high.", "The states at the Fermi level are averaged over about 0.1 eV.", "A label such as Se1 counts that element's sites, in the structure's order.", "Our list of phases has no other structure of this formula, so none was compared.", "Without a U, r²SCAN can turn an insulating sulfide or selenide with moments into a metal, as r²SCAN did GaV₄S₈ in our tests, though most such metals had no gap in HSE06 either.", "r²SCAN can give a metal moments that are too large, or that the real one lacks, and can choose the wrong order."], "caution": "Some of these results are doubtful; see the notes after them.", "structure": {"cell": {"a": 6.258, "b": 11.172, "c": 8.044, "beta": 107.34}, "sites": [["Tl", "4g", 0, 0.1586, 0], ["Cr", "2c", 0, 0, 0.5], ["V", "4h", 0, 0.3183, 0.5], ["Se", "4i", 0.2718, 0, 0.3252], ["Se", "8j", 0.2394, 0.162, 0.6901]], "relaxed_in": "r²SCAN", "before_relaxation": {"source": "a calculated one from the Alexandria database", "space_group": "C2/m", "cell": {"a": 6.263, "b": 11.157, "c": 8.128, "beta": 107.26}, "sites": [["Tl", "4g", 0, 0.1584, 0], ["Cr", "2c", 0, 0, 0.5], ["V", "4h", 0, 0.3169, 0.5], ["Se", "4i", 0.2735, 0, 0.3279], ["Se", "8j", 0.2401, 0.1614, 0.6892]]}}, "values": {"formation_energy_eV_per_atom": -0.777, "energy_above_hull_meV_per_atom": 37, "cohesive_energy_eV_per_atom": 3.7, "band_gap_eV": 0.0, "states_at_fermi_level_per_eV_per_atom": 0.27, "unenhanced_sommerfeld_coefficient_mJ_per_K2_per_mol_of_atoms": 0.64, "density_g_per_cm3": 6.41, "volume_Å3_per_atom": 24.4, "magnetic_order": "ferromagnetic", "kind_of_order_is_decided_in_this_method": false, "net_moment_μB_per_formula_unit": 6.06, "formation_energy_with_spin_orbit_eV_per_atom": -0.752, "band_gap_with_spin_orbit_eV": 0.0, "states_at_fermi_level_with_spin_orbit_per_eV_per_atom": 0.27, "dimensions_of_bonding": 3, "is_polar": false, "nearest_neighbours_Å": {"V–Se": 2.5, "Cr–Se": 2.51, "Tl–Se": 3.2}, "neighbours": {"Tl": "6 Se (2 at 3.20, 2 at 3.24 and 2 at 3.27 Å) and 3 Tl (1 at 3.54 and 2 at 3.74 Å)", "Cr": "6 Se (2 at 2.51 and 4 at 2.55 Å) [CrSe₆ octahedron]", "V": "6 Se (2 at 2.50, 2 at 2.56 and 2 at 2.63 Å) [VSe₆ octahedron, angles 79 to 95°]", "Se1": "1 Cr at 2.51 Å, 2 V at 2.63 Å and 2 Tl at 3.20 Å", "Se2": "2 V at 2.50 and 2.56 Å, 1 Cr at 2.55 Å and 2 Tl at 3.24 and 3.27 Å"}, "shortest_distances_of_other_pairs_Å": {"V–V": 3.48, "Cr–V": 3.56}, "lowest_mixture_of_other_formulas": [{"formula": "Tl3VSe4", "space_group": "I-43m", "share_of_atoms": 0.404, "formation_energy_eV_per_atom": -0.658, "structure_is_from": "the Materials Project"}, {"formula": "TlCr3Se5", "space_group": "C2/m", "share_of_atoms": 0.273, "formation_energy_eV_per_atom": -0.808, "structure_is_from": "the Materials Project"}, {"formula": "V5Se8", "space_group": "C2/m", "share_of_atoms": 0.164, "formation_energy_eV_per_atom": -0.98, "structure_is_from": "the Materials Project"}, {"formula": "V3Se4", "space_group": "C2/m", "share_of_atoms": 0.159, "formation_energy_eV_per_atom": -1.047, "structure_is_from": "the Materials Project"}], "energy_above_that_mixture_meV_per_atom": 37}, "notes_on_the_results": {"notes": ["Through its 6 Se, Tl shares edges with 3 Tl, 2 Cr and 4 V, and corners with 2 Cr and 4 V. Through its 6 Se, Cr shares edges with 4 Tl and 6 V, and corners with 4 Tl. Through its 6 Se, V shares edges with 4 Tl, 3 Cr and 3 V, and corners with 4 Tl.", "The formation energy is relative to hcp Tl, antiferromagnetic bcc Cr, bcc V and trigonal Se.", "The magnetic order is undecided, since the lowest states are too close to rank with confidence.", "It has no gap, as the valence and conduction bands overlap, by at least 0.28 eV.", "With spin–orbit coupling it has no gap, as the valence and conduction bands, of both spins together, overlap by at least 0.25 eV. Without it there is none, as they overlap by at least 0.24 eV. The two overlaps come from different k-points, so a change in them needn't all be the coupling's."]}, "run_times": {"relaxation_and_ground_state": ["The learned potential PET-OMat, first guess at the structure, which DFT may not use (11 atoms): 7 s on 4 vCPUs (Intel Xeon).", "Our DFT code, r²SCAN single point, 2 runs (11 atoms): 33 s (120 k-points, light settings) and 34 s (40 k-points, spin-polarised) on 4 vCPUs (Intel Xeon).", "Our DFT code, r²SCAN single point, 17 runs (spin-polarised, light settings): from 7 s (11 atoms, 120 k-points) to 72 s (22 atoms, 72 k-points) on 16 vCPUs, summing to 8.2 min.", "Our DFT code, r²SCAN relaxation, 8 runs (spin-polarised): from 41 s (11 atoms, 384 k-points, 2 steps) to 3.8 min (44 atoms, 96 k-points, 2 steps) on 16 vCPUs, summing to 17 min.", "Our DFT code, r²SCAN single point with band energies, 4 runs (11 atoms, 360 k-points, spin-polarised): from 36 s (bands at 27 k-points) to 1.7 min (bands at 243 k-points) on 16 vCPUs (Intel Xeon), summing to 4.5 min.", "Our DFT code, r²SCAN single point with density of states (11 atoms, 80 k-points, 640-point k-mesh for the density of states, spin-polarised): 33 s on 16 vCPUs (Intel Xeon).", "Our DFT code, r²SCAN+SOC single point with density of states (11 atoms, 80 k-points, 640-point k-mesh for the density of states): 99 s on 16 vCPUs (Intel Xeon).", "Our DFT code, r²SCAN+SOC single point with band energies (11 atoms, 80 k-points, bands at 17 k-points): 70 s on 16 vCPUs (Intel Xeon).", "Together these used 8.8 vCPU-hours."]}}